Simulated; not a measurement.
{"formula": "BiPO4", "space_group": "P2_1/c", "property": "point defect", "of": {"defect": "Pm on Bi's site"}, "method": {"name": "HSE06 supercell at one k-point, with the atoms held where r²SCAN left them after a search in PBEsol, and corrected for its size, with the 4f electrons of Pm held in the core, as many as Pm³⁺ has", "program": "VASP 6.6.1, with our DFT code for the band gap and the permittivities, and pydefect 0.10.1 for the correction", "known_error": "This sort of defect wasn't checked systematically, but donors' levels deeper than 0.1 eV were 0.3 eV from measured ones on average, and anion vacancies' 0.5 eV; any level at which the 4f shell of Pm gains or loses an electron is missing, and so is any charge that needs one."}, "notes": ["Charges from +2 to −2 were calculated, in a supercell of 72 atoms whose images lie 9.5 Å apart. There, at one mean-value k-point, away from Γ, VASP relaxed 15 defect structures with PBEsol, and then, with r²SCAN, the best at each charge that the defect held. A relaxation stops, often at its first step in the second functional, once it is predicted to gain under 4 meV more in the first or 8 meV in the second, and that gain is counted. One that runs out of steps may have up to 50 meV left. The size correction (after Kumagai and Oba) uses a static permittivity of 21 to 72 by axis.", "An electron that might trap itself beside it wasn't sought.", "The remaining notes are on the crystal's structure and ground state.", "With spin–orbit coupling a gap in r²SCAN is usually too narrow, so it needn't be nearer the real one than the gap without."], "caution": "Some of these results are doubtful; see the notes after them.", "structure": {"cell": {"a": 6.486, "b": 6.966, "c": 8.172, "beta": 126.43}, "sites": [["Bi", "4e", 0.1979, 0.1429, 0.2858], ["P", "4e", 0.315, 0.6623, 0.2018], ["O", "4e", 0.1418, 0.6577, 0.6233], ["O", "4e", 0.1814, 0.5067, 0.2393], ["O", "4e", 0.3542, 0.6014, 0.0376], ["O", "4e", 0.4072, 0.2042, 0.1155]], "relaxed_in": "r²SCAN", "starting_structure": "a calculated one from the Materials Project"}, "values": {"stable_charges": null, "transition_levels": null}, "ground_state": {"method": "r²SCAN", "program": "our DFT code", "energy_above_hull_meV_per_atom": 0, "magnetic_order": "none"}, "notes_on_the_results": {"notes": ["VASP then ran HSE06 on two of the defect's structures and on the perfect cell, with the atoms held. Those are the states that were stable in r²SCAN or might become so, and the hybrid hasn't tested any other charge. The valence-band top is the perfect cell's highest level, moved by r²SCAN's step from its k-point to the true top, and the gap of 5.3 eV is HSE06's by our DFT code. These values leave out spin–orbit coupling, which narrows the ground state's gap by 0.70 eV.", "Its levels in HSE06 aren't settled, since the study in r²SCAN, with self-interaction taken out, traps a hole on it, and the hybrid binds it less than that study does, and by under 0.6 eV if at all, on a structure from that study.", "Counting from the valence-band top, the study from r²SCAN's energies, in the same gap, has (+1/0) at 0.70 eV. That study's energy at a charge of +1 isn't plain r²SCAN's, whose self-interaction tends to spread a carrier. The trapped hole's energy is taken from its orbital, as calculated in the same structure without that carrier. Not all of that study's levels are settled.", "These further numbers aren't settled. By HSE06's own states, at +1 and 0, (+1/0) lies 0.13 eV above the valence-band top.", "The remaining notes are on the crystal's structure and ground state.", "Without spin–orbit coupling, a wide gap in r²SCAN of an oxide of Bi is typically within about 10% of the measured edge of absorption."]}, "run_times": {"this_property": ["Our DFT code, r²SCAN single point (24 atoms, 36 k-points): 11 s on 4 vCPUs (AMD EPYC).", "Our DFT code, HSE06 single point with band energies (24 atoms, 3×3×3 k-mesh, bands at 4 k-points): 81 s on 16 vCPUs (Intel Xeon).", "Our DFT code, r²SCAN single point with band energies (24 atoms, 72 k-points, bands at 4 k-points): 9 s on 16 vCPUs (Intel Xeon).", "Our DFT code, r²SCAN DFPT Γ-point phonons, permittivity and Born charges with their ground state (24 atoms, 36 k-points, further k-points of its own for the field's response): 58 s on 16 vCPUs (AMD EPYC).", "pydefect, finite-size charge corrections, 20 runs: 2 to 6 s each on 4 vCPUs, summing to 68 s.", "Its runs, timed or not, include those on the perfect crystal, and the semilocal search for the defect's structures."]}}